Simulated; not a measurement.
{"material": "amorphous SiO₂/largely crystalline HfO₂ with an oxide layer of 75% Mg and 25% Zr", "family": "dipole layers between amorphous silica and largely crystalline hafnia", "design": {"dopant": "Zr", "codopant": "Mg", "share": 75}, "added_cations_1e14_per_cm2": {"Mg": 5.44, "Zr": 1.81}, "method": "Learned potentials made this structure. NEP89 quenched the two films, and PET-MAD relaxed them, and then, with every mass set to 25 u, melted the middle of the stack at 5000 K, held it at 3200 K for 4.5 ps, cooled it to 1400 K in 9 ps and then to 100 K, and relaxed it. r²SCAN at 500 eV (PAW, Γ point, dipole correction) then relaxed it for up to 12 steps, towards 0.12 eV/Å. Atoms tagged 0 stayed where the potentials put them, and those tagged 2 moved as one body. The undoped stacks' and crystalline oxides' values were calculated beforehand in the DFT code, with the same PAW files. A threshold shift is the vacuum step of a blank, which is the same stack with a layer of HfO₂, less this stack's.", "check_against_measurements": "This method missed its check: for six elements, differences between mean shifts were 0.32 V off, where 0.25 was allowed and predicting no change gives 0.44. That supports a large change's direction, and not its size. The other quantities are unchecked. No measured shift was compared for Zr.", "limits": "There is no silicon channel, gate metal or fixed charge, and the layer was put at the interface by hand. The potentials have no explicit long-range electrostatics. PET-MAD's energies favour large dipoles more than r²SCAN's do, so it probably exaggerates differences between layers. The slab's free faces can set its gap. The melt's height is fixed by an assumed volume for each oxide, which the added thickness mostly repeats.", "note": "This is one small glass. Its step scatters from glass to glass by 0.6 to 1.2 V, depending on the layer, so only the mean of many is a prediction. A state's shares are as the DFT code divides it among the atoms, and another division would give other shares.", "zero_of_the_shifts": "The blank only adds HfO₂ to HfO₂, which should shift nothing, yet its vacuum step lies 0.26 ± 0.05 V from that of the stack with no layer, for an unknown cause. So the zero of these shifts is unsure by about that much, and those from the blank were mostly more negative than the measured ones. This layer's mean shift is negative from the blank and positive from the stack with no layer, so the calculation doesn't show which way it moves a threshold.", "threshold_shift_of_all_cells_V": {"mean": -0.155, "standard_error": 0.074, "cells": 128, "mean_from_the_stack_with_no_layer": 0.11}, "r2SCAN": {"vacuum_step_hafnia_less_silica_eV": -0.93, "slab_gap_eV": 4.311, "highest_filled_state_shares": {"Si": 0.0, "O": 0.96, "Hf": 0.04, "Mg": 0.0, "Zr": 0.0}, "lowest_empty_state_shares": {"Si": 0.05, "O": 0.49, "Hf": 0.09, "Mg": 0.06, "Zr": 0.31}, "threshold_shift_V": -1.092, "largest_force_left_eV_per_angstrom": 0.043, "dopants": {"Mg": {"effective_coordination_number": 3.94, "oxygen_bond_angstrom": 1.993, "share_of_its_oxygens_on_Si": 0.43, "share_of_its_oxygens_on_Hf": 0.57}, "Zr": {"effective_coordination_number": 5.01, "oxygen_bond_angstrom": 2.073, "share_of_its_oxygens_on_Si": 0.22, "share_of_its_oxygens_on_Hf": 0.78}}, "Si_O_Si_bridges": 41, "oxygens_on_one_Si": 14, "O_O_bonds": 0}, "structure_from_the_learned_potentials": {"cell_angstrom": [10.5, 10.5, 28.0], "elements": "Si O O Si O O Si O O O O O O O O O O O Si Si O Si O O O O Si Si O O Si O O Si Si O Si O Si Si O O O O Si Si O O O O O O O Si Si O O O Si Si Si O O Si O O O Si O O O Si O Hf Hf O Hf O O O Hf O O Hf O O O O O O Hf Hf Hf O O O O Hf O Hf Hf O O Hf Hf O O Hf O Hf Hf O Hf O Hf O Hf O O O O O Hf O O Hf O O O Hf O O O O O O O O O O O Hf O Hf Mg Mg O Mg Zr O O O O O Mg Mg O Mg O O Zr O", "tags": "110110010111001001101111011001000100010100000111100100100011011010001010111222122112212221121211222211121221122221121111221122121121211221221112111111111111111111", "positions_angstrom": [[4.666, 7.741, 13.434], [3.736, 6.773, 9.589], [6.627, 9.704, 5.269], [8.041, 1.233, 13.554], [6.771, 4.481, 13.281], [6.718, 4.893, 7.463], [4.509, 2.993, 8.176], [5.892, 2.881, 9.003], [7.6, 8.615, 7.561], [0.255, 8.424, 12.748], [5.36, 5.612, 11.216], [7.236, 10.252, 9.699], [5.556, 5.339, 5.126], [1.045, 4.351, 5.787], [3.606, 10.039, 9.808], [8.348, 3.036, 8.126], [1.243, 9.675, 5.4], [7.633, 4.485, 10.084], [0.833, 5.837, 11.067], [0.204, 8.68, 6.177], [4.626, 7.976, 11.829], [7.558, 8.65, 14.186], [2.438, 0.02, 12.104], [0.733, 6.988, 9.901], [4.457, 6.346, 7.246], [4.336, 3.636, 12.733], [5.048, 7.071, 10.528], [7.862, 9.688, 6.346], [9.864, 2.401, 6.09], [9.858, 2.198, 10.201], [4.021, 10.445, 8.286], [7.293, 3.114, 5.678], [2.915, 6.08, 5.153], [0.732, 2.772, 9.725], [3.371, 5.82, 8.308], [4.822, 3.277, 6.597], [7.117, 3.914, 8.707], [6.816, 1.771, 14.473], [1.555, 5.878, 6.042], [5.358, 4.947, 12.678], [3.652, 4.265, 8.726], [3.831, 10.454, 5.166], [1.917, 5.953, 7.624], [3.85, 1.557, 8.375], [6.113, 4.17, 6.124], [2.206, 0.108, 10.502], [6.328, 7.721, 9.766], [9.905, 5.923, 11.954], [5.946, 8.463, 14.1], [1.891, 1.73, 6.018], [5.171, 9.845, 7.304], [1.911, 1.708, 10.223], [8.015, 0.734, 6.835], [0.844, 2.901, 6.523], [9.834, 7.142, 13.088], [9.223, 9.119, 5.668], [2.683, 10.059, 7.45], [0.941, 3.118, 8.136], [0.124, 8.448, 9.36], [7.51, 8.771, 9.208], [2.395, 0.167, 5.964], [2.015, 5.888, 12.15], [8.266, 7.524, 13.23], [8.362, 2.306, 6.656], [0.943, 9.651, 10.114], [4.749, 7.971, 5.247], [0.517, 7.113, 5.785], [4.431, 6.442, 5.631], [9.042, 8.35, 9.718], [0.293, 8.938, 7.784], [7.884, 1.922, 12.095], [5.069, 9.499, 5.705], [2.345, 3.974, 18.938], [1.28, 2.115, 18.688], [8.993, 7.427, 17.219], [3.694, 9.164, 21.055], [4.811, 7.415, 21.343], [6.176, 0.412, 22.816], [2.194, 7.522, 18.419], [3.692, 5.669, 21.055], [4.809, 0.414, 21.341], [10.353, 5.845, 17.16], [2.372, 5.342, 16.768], [7.475, 9.158, 22.444], [3.694, 2.166, 21.053], [8.017, 2.191, 17.282], [8.944, 5.661, 21.055], [6.22, 2.158, 20.857], [8.619, 0.408, 22.866], [7.95, 10.098, 13.598], [8.992, 3.89, 17.458], [2.226, 9.162, 22.448], [1.213, 5.714, 18.693], [3.37, 3.916, 22.867], [10.256, 7.346, 19.219], [5.154, 2.163, 17.37], [8.619, 3.907, 22.865], [4.809, 3.917, 21.341], [8.624, 7.41, 22.872], [7.471, 2.158, 22.442], [6.591, 2.078, 18.745], [7.492, 7.565, 18.508], [2.586, 2.322, 17.021], [2.223, 2.165, 22.443], [3.916, 0.576, 17.168], [0.927, 3.915, 22.817], [8.946, 9.158, 21.054], [1.8, 9.373, 13.528], [5.04, 4.033, 19.159], [10.063, 7.41, 21.347], [10.059, 3.91, 21.342], [0.974, 9.153, 20.864], [7.474, 5.659, 22.444], [10.395, 0.46, 19.287], [6.126, 9.186, 18.781], [3.375, 7.417, 22.874], [0.935, 9.135, 18.774], [5.058, 5.801, 17.176], [4.791, 3.88, 15.53], [5.001, 0.434, 19.211], [6.222, 9.156, 20.86], [6.182, 7.41, 22.817], [4.988, 2.372, 14.367], [10.323, 3.851, 19.041], [6.177, 3.913, 22.815], [2.223, 5.665, 22.447], [10.057, 3.841, 15.644], [0.97, 2.158, 20.859], [7.715, 5.476, 16.853], [6.414, 5.687, 18.71], [6.221, 5.66, 20.859], [4.037, 0.886, 15.164], [0.972, 5.659, 20.861], [2.275, 0.152, 18.337], [0.042, 1.848, 17.124], [3.37, 0.416, 22.866], [8.943, 2.157, 21.051], [4.894, 6.126, 13.783], [0.932, 7.409, 22.822], [0.928, 0.414, 22.817], [7.474, 0.147, 18.627], [3.867, 3.941, 17.463], [5.066, 7.373, 19.273], [10.06, 0.409, 21.342], [6.124, 5.351, 15.475], [8.075, 3.931, 11.825], [1.678, 3.52, 14.172], [8.214, 1.26, 10.26], [0.628, 1.969, 15.173], [1.284, 0.093, 14.923], [7.556, 3.99, 18.984], [9.499, 1.604, 14.163], [10.437, 6.63, 14.516], [1.051, 4.216, 10.574], [2.408, 3.993, 12.347], [9.146, 0.507, 17.691], [8.009, 8.308, 15.699], [3.945, 7.392, 17.611], [3.304, 8.227, 14.135], [10.035, 9.168, 17.324], [0.969, 5.144, 15.308], [4.762, 9.19, 17.24]]}, "structure_after_r2SCAN": {"cell_angstrom": [10.5, 10.5, 28.0], "elements": "Si O O Si O O Si O O O O O O O O O O O Si Si O Si O O O O Si Si O O Si O O Si Si O Si O Si Si O O O O Si Si O O O O O O O Si Si O O O Si Si Si O O Si O O O Si O O O Si O Hf Hf O Hf O O O Hf O O Hf O O O O O O Hf Hf Hf O O O O Hf O Hf Hf O O Hf Hf O O Hf O Hf Hf O Hf O Hf O Hf O O O O O Hf O O Hf O O O Hf O O O O O O O O O O O Hf O Hf Mg Mg O Mg Zr O O O O O Mg Mg O Mg O O Zr O", "tags": "110110010111001001101111011001000100010100000111100100100011011010001010111222122112212221121211222211121221122221121111221122121121211221221112111111111111111111", "positions_angstrom": [[4.461, 7.75, 13.248], [3.648, 6.84, 9.532], [6.627, 9.704, 5.269], [8.023, 1.249, 13.282], [6.756, 4.607, 13.083], [6.718, 4.893, 7.463], [4.509, 2.993, 8.176], [5.895, 2.883, 9.0], [7.6, 8.615, 7.561], [0.034, 8.43, 12.552], [5.429, 5.749, 10.969], [7.285, 10.38, 9.599], [5.556, 5.339, 5.126], [1.045, 4.351, 5.787], [3.594, 10.071, 9.812], [8.348, 3.036, 8.126], [1.243, 9.675, 5.4], [7.659, 4.524, 10.04], [0.685, 5.865, 11.098], [0.204, 8.68, 6.177], [4.402, 8.045, 11.662], [7.297, 8.767, 13.832], [2.366, 0.011, 12.078], [0.708, 7.052, 9.975], [4.457, 6.346, 7.246], [4.404, 3.669, 12.274], [4.99, 7.207, 10.401], [7.862, 9.688, 6.346], [9.864, 2.401, 6.09], [9.883, 2.298, 10.234], [4.021, 10.445, 8.286], [7.293, 3.114, 5.678], [2.915, 6.08, 5.153], [0.751, 2.828, 9.721], [3.371, 5.82, 8.308], [4.822, 3.277, 6.597], [7.117, 3.914, 8.707], [6.87, 1.806, 14.275], [1.555, 5.878, 6.042], [5.364, 5.006, 12.381], [3.652, 4.265, 8.726], [3.831, 10.454, 5.166], [1.917, 5.953, 7.624], [3.85, 1.557, 8.375], [6.113, 4.17, 6.124], [2.191, 0.158, 10.485], [6.253, 7.916, 9.701], [9.687, 5.899, 11.855], [5.691, 8.568, 13.866], [1.891, 1.73, 6.018], [5.171, 9.845, 7.304], [1.941, 1.785, 10.245], [8.015, 0.734, 6.835], [0.844, 2.901, 6.523], [9.513, 7.227, 12.9], [9.223, 9.119, 5.668], [2.683, 10.059, 7.45], [0.941, 3.118, 8.136], [0.1, 8.499, 9.371], [7.51, 8.875, 9.186], [2.395, 0.167, 5.964], [1.687, 5.839, 12.384], [7.944, 7.597, 12.863], [8.362, 2.306, 6.656], [0.918, 9.736, 10.061], [4.749, 7.971, 5.247], [0.517, 7.113, 5.785], [4.431, 6.442, 5.631], [9.018, 8.401, 9.721], [0.293, 8.938, 7.784], [7.807, 2.081, 11.91], [5.069, 9.499, 5.705], [2.28, 3.98, 18.338], [1.202, 2.126, 18.14], [8.97, 7.39, 16.592], [3.608, 9.173, 20.44], [4.725, 7.424, 20.728], [6.09, 0.422, 22.201], [2.117, 7.528, 17.778], [3.606, 5.678, 20.44], [4.723, 0.423, 20.726], [10.3, 5.746, 16.627], [2.28, 5.316, 16.116], [7.389, 9.167, 21.829], [3.608, 2.175, 20.438], [7.924, 2.201, 16.709], [8.858, 5.67, 20.44], [6.134, 2.167, 20.242], [8.533, 0.417, 22.251], [7.696, 10.154, 13.127], [8.961, 3.87, 16.888], [2.14, 9.172, 21.833], [1.154, 5.718, 18.108], [3.284, 3.925, 22.252], [10.18, 7.357, 18.596], [5.043, 2.153, 16.764], [8.533, 3.916, 22.25], [4.722, 3.926, 20.726], [8.538, 7.419, 22.257], [7.385, 2.167, 21.827], [6.496, 2.097, 18.135], [7.441, 7.555, 17.908], [2.458, 2.312, 16.405], [2.137, 2.174, 21.828], [3.816, 0.552, 16.604], [0.841, 3.924, 22.202], [8.859, 9.167, 20.44], [1.613, 9.324, 13.404], [4.974, 4.015, 18.548], [9.977, 7.419, 20.732], [9.973, 3.919, 20.727], [0.888, 9.162, 20.249], [7.388, 5.668, 21.829], [10.297, 0.456, 18.67], [6.082, 9.179, 18.156], [3.289, 7.426, 22.259], [0.862, 9.143, 18.161], [4.983, 5.791, 16.605], [4.722, 3.873, 14.975], [4.913, 0.429, 18.593], [6.136, 9.165, 20.245], [6.096, 7.419, 22.202], [5.045, 2.33, 13.906], [10.249, 3.865, 18.509], [6.091, 3.922, 22.2], [2.137, 5.674, 21.832], [10.003, 3.858, 14.971], [0.884, 2.167, 20.244], [7.683, 5.495, 16.274], [6.36, 5.712, 18.121], [6.135, 5.669, 20.244], [4.012, 0.871, 14.588], [0.886, 5.668, 20.246], [2.192, 0.19, 17.81], [-0.104, 1.997, 16.632], [3.283, 0.425, 22.251], [8.857, 2.166, 20.436], [4.784, 6.143, 13.469], [0.846, 7.418, 22.207], [0.842, 0.424, 22.202], [7.391, 0.166, 18.045], [3.787, 3.942, 16.858], [4.988, 7.388, 18.658], [9.973, 0.418, 20.727], [6.13, 5.302, 14.994], [8.176, 4.062, 11.779], [1.706, 3.448, 13.752], [8.187, 1.454, 10.099], [0.693, 1.994, 14.775], [1.313, 0.042, 14.829], [7.497, 4.01, 18.376], [9.546, 1.378, 13.812], [9.976, 6.756, 14.388], [1.083, 4.326, 10.497], [2.467, 3.982, 12.071], [9.048, 0.496, 17.065], [7.826, 8.503, 15.317], [3.878, 7.41, 16.976], [3.074, 8.106, 13.992], [9.994, 9.153, 16.703], [0.888, 5.218, 14.668], [4.684, 9.198, 16.639]]}, "run_times": ["melt and quench of 2 cells with the learned potential PET-MAD, 64 runs (162 atoms): 2,016 to 4,498 s each on 4 vCPUs (AMD EPYC, Intel Xeon).", "r²SCAN relaxation, 128 runs (162 atoms): 100 to 1,011 s each on 16 vCPUs (AMD EPYC, Intel Xeon).", "HSE06 single point, 4 runs (162 atoms): 415 to 846 s each on 16 vCPUs (AMD EPYC, Intel Xeon)."]}